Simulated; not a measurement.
{"formula": "Cu2CdGeSeS3", "space_group": "Cm", "property": "spin–orbit splittings at the band edges", "method": {"name": "r²SCAN with spin–orbit coupling", "program": "dft", "known_error": "In our tests on 11 semiconductors with no atom heavier than tellurium, r²SCAN's split-off energies were typically 5% under the measured ones (in Carrier and Wei, arXiv:cond-mat/0403409), while its gaps are usually too narrow, and its spin splittings have had only one test against measurement (Sakano et al., arXiv:1205.3005)."}, "notes": ["The bands, and so the gap, were made self-consistent with spin–orbit coupling, with no atom moved.", "Coordinates of k are in the reciprocal axes of the conventional cell.", "The remaining notes are on the crystal's structure and ground state.", "r²SCAN puts Cu's and Ag's filled d levels too high, so such a compound's gap is typically 0.6 to 1.1 eV too narrow, and can close."], "caution": "Some of these results are doubtful; see the notes after them.", "structure": {"cell": {"a": 7.873, "b": 7.861, "c": 6.582, "beta": 126.18}, "sites": [["Cu", "4b", 0, 0.2353, 0], ["Cd", "2a", 0.4908, 0, 0.4777], ["Ge", "2a", 0.9836, 0, 0.4828], ["Se", "2a", 0.3569, 0, 0.7619], ["S", "2a", 0.8913, 0, 0.7487], ["S", "4b", 0.3561, 0.2742, 0.2184]], "relaxed_in": "r²SCAN", "starting_structure": "a calculated one from the Open Quantum Materials Database"}, "values": {"r²SCAN_gap_without_the_coupling_eV": 0.61, "r²SCAN_gap_with_the_coupling_eV": 0.61, "valence_top_at": "near k = (0, 0.01, 0)", "conduction_bottom_at": "near k = (0.01, 0, 0)", "valence_spin_splitting_meV": 5, "valence_spin_splitting_coefficient_α_eV_Å": 0.29, "conduction_spin_splitting_meV": 2, "conduction_spin_splitting_coefficient_α_eV_Å": 0.25}, "ground_state": {"method": "r²SCAN", "program": "dft", "energy_above_hull_meV_per_atom": 14, "magnetic_order": "none"}, "notes_on_the_results": {"notes": ["r²SCAN's gap with the coupling, 0.61 eV, is well under HSE06's with spin–orbit coupling, 1.41, which can make the spin splittings many times too large.", "Without the coupling, the valence edge at Γ has three levels within 44 meV. With it, the second pair of levels there lies 13 meV lower than the first, and the third 52 meV lower. The closest fit to one threefold level has a split-off energy of 22 meV. That doesn't count as a value, since unrelated levels can fit so small an energy by chance.", "Without the coupling, the conduction edge isn't a threefold level that lies clear of the other bands, so it gets no split-off energy.", "Spins at the valence edge: the band's two branches lie 5.0 meV apart. The edge lies 0.008 Å⁻¹ from Γ, where time reversal makes them meet, and 1.1 meV higher than the band there. Near Γ they part by 2αk, with a linear coefficient α of 0.29 eV Å along [0 1 0], 0.07 roughly along [1 0 3], and next to nothing at right angles to both. The spins keep mostly to one axis, roughly along [3 0 1]. Their component along it makes up 99% of their squared length, with each direction of k weighted by its splitting squared. But the spin–orbit field that splits the branches keeps less to one axis than the spins do, since they follow it more fully along some axes than along others. The field's share, which is the largest α² over the sum of α² along α's three principal axes, is 95%, and counts as the overall share.", "Spins at the conduction edge: the band's two branches lie 2.0 meV apart. The edge lies 0.004 Å⁻¹ from Γ, where time reversal makes them meet, and under 1 meV lower than the band there. Near Γ they part by 2αk, with a linear coefficient α of 0.25 eV Å along [3 0 −2], 0.09 along [0 1 0], and next to nothing at right angles to both. The spins mix Rashba's pattern with Dresselhaus's. Their component along any one axis makes up at most 90% of their squared length, with each direction of k weighted by its splitting squared."]}, "run_times": {"this_property": ["r²SCAN+SOC single point with band energies (8 atoms, 100 k-points, with a search for the band edges): 3.0 min on 16 vCPUs (Intel Xeon)."]}}